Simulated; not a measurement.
{"formula": "Ho2Au2Sn", "space_group": "P4_2/mnm", "property": "surface energy and work function", "of": {"face": "(0 0 1)", "termination": "half a plane of Sn, with Au at 0.18 Å beneath it as cut"}, "method": {"name": "r²SCAN on a slab", "program": "our DFT code", "known_error": "In our r²SCAN tests, work functions were 0.2 eV too low on average and up to 0.7 (37 faces of 16 crystals), and five elements' mean surface energies within 21% of measurement; compounds' are untested."}, "notes": ["The surface stress is rough: in our test on one face of a metal, it went from 0.8 to 1.9 N/m with the mesh and the thickness.", "The cut leaves half of one plane on each side, and a face that ends in a whole plane can have very different values.", "The cut breaks 19.6 Ho–Au (2.94 to 3.05 Å), 13.1 Ho–Sn (3.42 to 3.48 Å), 6.5 Au–Sn (3.08 Å) and 6.5 Ho–Ho (3.74 Å) bonds per nm², for the two new faces together.", "The slab is bare and stoichiometric. A learned potential (PET-OMat) chose its cut and starting positions, from which r²SCAN relaxed it, with its middle held. A reconstruction may have been missed, and no other thickness was tried.", "The values leave out spin–orbit coupling.", "The remaining notes are on the crystal's structure and ground state.", "Ho is calculated as trivalent, with its 4f electrons held in the core, so their moment and levels are left out. Its PAW file is pslibrary's, regenerated with an added f projector that was set by agreement with VASP.", "The ground state's values with spin–orbit coupling are our DFT code's without it, plus the changes that VASP finds in r²SCAN, since our DFT code can't add it with our PAW files that hold 4f electrons in the core."], "caution": "The crystal's structure or ground state is in some doubt; see the notes after the results.", "values": {"surface_energy_J_per_m2": 1.33, "work_function_eV": 4.12, "tensile_surface_stress_averaged_over_directions_N_per_m": 0.7, "outer_atoms_move_out_from_slab_middle_A": {"Sn": -0.48}}, "structure": {"cell": {"a": 7.822, "c": 7.454}, "sites": [["Ho", "4f", 0.1591, 0.1591, 0], ["Ho", "4g", 0.3185, 0.6815, 0], ["Au", "8j", 0.3722, 0.3722, 0.2258], ["Sn", "4d", 0, 0.5, 0.25]], "relaxed_in": "r²SCAN", "starting_structure": "a calculated one from the Materials Project", "slab": {"atoms": 80, "thickness_A": 14.9, "surface_cell": {"a": 7.82, "b": 15.64, "gamma": 90.0}}}, "ground_state": {"method": "r²SCAN", "program": "our DFT code", "energy_above_hull_meV_per_atom": 39, "magnetic_order_without_4f_moments": "none"}, "notes_on_the_results": {"notes": ["Another cut of this face gives 1.38 J/m², as the mean of its two sides.", "Another cut of this face gives 1.35 J/m², as the mean of its two sides.", "The remaining notes are on the crystal's structure and ground state.", "Learned potentials relaxed some other structures of this formula and put them higher, and DFT didn't calculate them, so one may still be lower."]}, "run_times": {"this_property": ["The learned potential PET-OMat, first guess at the structure, which DFT may not use (20 atoms): 15 s on 4 vCPUs (AMD EPYC).", "The learned potential PET-OMat, screening and relaxations of candidate slabs, 3 runs (at most 112 atoms): from 99 s (1 face) to 5.6 min (14 faces) on 16 vCPUs (AMD EPYC), summing to 8.9 min.", "Our DFT code, r²SCAN relaxation in a fixed cell, 7 runs (cell with vacuum): from 56 s (40 atoms, 25 k-points, 6 steps) to 10 min (80 atoms, 15 k-points, 5 steps) on 16 vCPUs, summing to 32 min.", "Our DFT code, r²SCAN single point, 12 runs: from 38 s (20 atoms, 441 k-points) to 6.5 min (80 atoms, 28 k-points, cell with vacuum) on 16 vCPUs, summing to 29 min.", "Together these used 19 vCPU-hours.", "These runs were for 7 cuts of its faces together."]}}